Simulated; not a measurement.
{"material": "HfS₂ on BiClTe", "family": "stacked monolayers of unlike semiconductors", "design": {"first": "BiClTe", "second": "HfS2"}, "what": "The band offsets of one monolayer on another. The barrier for an electron is the second sheet's conduction edge less the first's, and for a hole the first's valence edge less the second's. Where a sheet's two faces are of different elements, the one named last faces the other sheet. A polar sheet's free structure may be given either way up. No sheet's stability was tested. Structures are Cartesian, in Å.", "method": "The programs are VASP 6.6.1 (our patched build r9) and our DFT code, both without spin polarisation. Each free sheet is relaxed in r²SCAN+rVV10 in VASP, within its structure type, after a rough relaxation in PBEsol. Its band edges against the vacuum are from HSE06 in VASP, plus a shift by spin–orbit coupling. Its r²SCAN edges, which are given for comparison, are also VASP's, without the coupling. For BiClTe, the spin–orbit shift is the difference between HSE06's bands with and without the coupling, in our DFT code. That sheet's bands are then interpolated onto a finer k-mesh, with the help of r²SCAN's bands with the coupling, also from our DFT code. The rise in the vacuum level across BiClTe is from HSE06 in VASP, plus what the coupling adds to it in our DFT code's HSE06. For HfS₂, the spin–orbit shift is from r²SCAN in VASP. A slightly strained common cell gives the spacing, the binding and the dipole that joining makes, which is added to the offsets. The stack is relaxed in r²SCAN+rVV10 in VASP, with no dipole correction. Its binding and dipole are from single points in r²SCAN+rVV10 in our DFT code, with a dipole correction and without spin–orbit coupling. The common cell stands for a twisted or incommensurate stack, on which the spacing and binding depend. The sheets' mixing of states and screening of each other are left out, as are excitons, and an alloy is one ordered cell. The check against measurements used only VASP, with spin–orbit shifts from r²SCAN, so the steps in our DFT code are untested against measurement.", "check_against_measurements": {"summary": "No barrier for electrons was scored against a measurement in this family. Five between dichalcogenides of Mo, W or Pt were missed by 0.07 eV on average (Baranowski 2017, Li 2021, Catanzaro 2023, Zhao 2024, Zhang 2025). The one that was found for another sheet, from MoS₂ into BN, is converted from two measurements for holes that disagree (Xing 2020, Huberich 2026), and the calculation is 1.3 eV under their mean. The barrier for holes failed its check, mostly through doubtful measurements that it missed by up to 2.8 eV, as from WSe₂ into SnS₂ (Zribi 2019). It was 0.4 to 0.5 eV too small into BN from three dichalcogenides (Ulstrup 2019, Sushko 2020, Magorrian 2022), and 0.4 too large from MoSe₂ into PbI₂ (Xiao 2020). From WS₂ into GaS it is 0.97 eV, against 0.58 for stoichiometric GaS and 0.92 for a sulphur-poor film (Lu 2021). The least change below is a guess from those misses. No binding energy was checked.", "properties": {"barrier for electrons": {"bar": "unchecked", "least_change_taken_as_resolved": "0.6 eV"}}, "failed": {"barrier for holes": "an error in a change of 1.12 eV, against a bar of 0.35 and 1.07 for predicting no change, mostly through three doubtful measurements among nine"}}, "caution": "Some of these results are doubtful; see the notes after them.", "first": {"name": "BiClTe", "formula": "BiTeCl", "structure_type": "octahedra, like CdI₂", "edges_against_the_facing_vacuum_eV": {"r2SCAN": {"valence": -6.131, "conduction": -3.958}, "HSE06": {"valence": -6.347, "conduction": -3.876}, "HSE06_with_spin_orbit_shift": {"valence": -5.883, "conduction": -4.546}}, "edges_in_this_cell's_zone": ["Γ", "Γ"], "gap_eV": 1.337, "least_direct_gap_eV": 1.337, "vacuum_rise_from_far_to_facing_side_eV": -1.3, "before_relaxing": {"symbols": ["Cl", "Bi", "Te"], "cell": [[3.7752, 0.0, 0.0], [-1.8876, 3.269419, 0.0], [0.0, 0.0, 17.550974]], "positions": [[0.0, 2.179613, 7.0], [0.0, 0.0, 8.489593], [1.8876, 1.089806, 10.550974]]}, "relaxed": {"symbols": ["Cl", "Bi", "Te"], "cell": [[4.247868, 0.0, 0.0], [-2.123934, 3.678762, 0.0], [0.0, 0.0, 17.38931]], "positions": [[-0.0, 2.452508, 7.0], [-0.0, 0.0, 8.623537], [2.123934, 1.226254, 10.38931]]}}, "second": {"name": "HfS2", "formula": "HfS2", "structure_type": "octahedra, like CdI₂", "edges_against_the_facing_vacuum_eV": {"r2SCAN": {"valence": -6.692, "conduction": -5.065}, "HSE06": {"valence": -6.999, "conduction": -4.911}, "HSE06_with_spin_orbit_shift": {"valence": -6.925, "conduction": -4.918}}, "edges_in_this_cell's_zone": ["Γ", "M"], "gap_eV": 2.007, "least_direct_gap_eV": 2.883, "vacuum_rise_from_far_to_facing_side_eV": 0.0, "before_relaxing": {"symbols": ["S", "Hf", "S"], "cell": [[3.6465, 0.0, 0.0], [-1.82325, 3.157962, 0.0], [0.0, 0.0, 16.877623]], "positions": [[-0.0, 2.105308, 7.0], [0.0, 0.0, 8.438812], [1.82325, 1.052654, 9.877623]]}, "relaxed": {"symbols": ["S", "Hf", "S"], "cell": [[3.628752, 0.0, 0.0], [-1.814376, 3.142591, 0.0], [0.0, 0.0, 16.875097]], "positions": [[-0.0, 2.095061, 7.0], [-0.0, 0.0, 8.437548], [1.814376, 1.04753, 9.875097]]}}, "alignment": "type II, with electrons in HfS₂ and holes in BiClTe, 1.04 eV apart", "barriers_from_first_into_second_eV": {"electron": -0.295, "hole": 0.965}, "stack": {"principal_strains": [[-0.0068, -0.0068], [0.0069, 0.0069]], "spacing_A": 3.506, "rigid_binding_meV_per_A2": 12.16, "rise_of_second_sheet_by_the_dipole_eV": 0.077, "before_relaxing": {"symbols": ["Cl", "Bi", "Te", "Cl", "Bi", "Te", "Cl", "Bi", "Te", "S", "Hf", "S", "S", "Hf", "S", "S", "Hf", "S", "S", "Hf", "S"], "cell": [[7.307685, 0.0, 0.0], [-3.653842, 6.328641, 0.0], [0.0, 0.0, 23.756407]], "positions": [[2.435895, 4.219094, 7.0], [0.0, 4.219094, 8.623537], [1.217948, 2.109547, 10.38931], [2.435895, 0.0, 7.0], [0.0, 0.0, 8.623537], [-2.435895, 4.219094, 10.38931], [-1.217947, 2.109547, 7.0], [3.653843, 2.109547, 8.623537], [4.87179, 0.0, 10.38931], [0.31, 2.279547, 16.756407], [-1.516921, 3.33432, 15.318859], [5.790763, 1.224774, 13.88131], [3.963843, 2.279547, 16.756407], [2.136921, 3.33432, 15.318859], [2.136921, 1.224774, 13.88131], [-1.516921, 5.443867, 16.756407], [0.31, 0.17, 15.318859], [3.963842, 4.389094, 13.88131], [2.136922, 5.443867, 16.756407], [3.963842, 0.17, 15.318859], [0.31, 4.389094, 13.88131]]}, "relaxed": {"symbols": ["Cl", "Bi", "Te", "Cl", "Bi", "Te", "Cl", "Bi", "Te", "S", "Hf", "S", "S", "Hf", "S", "S", "Hf", "S", "S", "Hf", "S"], "cell": [[7.307685, 0.0, 0.0], [-3.653842, 6.328641, 0.0], [0.0, 0.0, 23.767507]], "positions": [[2.439166, 4.219909, 7.000076], [0.000571, 4.219421, 8.629859], [1.213549, 2.113709, 10.41016], [2.434337, 0.002913, 7.0], [-0.000117, 0.000959, 8.630728], [4.878504, 4.219002, 10.405688], [-1.218795, 2.106793, 7.00013], [3.654379, 2.109154, 8.63024], [4.870258, -0.003247, 10.411855], [0.310566, 2.279546, 16.767507], [-1.515849, 3.334408, 15.343634], [5.79185, 1.227483, 13.913862], [3.964842, 2.278436, 16.766243], [2.135897, 3.334729, 15.343398], [2.13866, 1.221395, 13.917436], [-1.515478, 5.442996, 16.766622], [0.310009, 0.170796, 15.342201], [3.957953, 4.389908, 13.922815], [2.13592, 5.443839, 16.767176], [3.96448, 0.169363, 15.343809], [0.307725, 4.387617, 13.908782]]}}, "notes_on_the_results": {"warnings": ["One barrier is too near zero for this method to settle the type of alignment."]}, "run_times": ["HSE06 bands of a free sheet in our DFT code, on 12×12 k-points (3 atoms): 20 s on 16 vCPUs (Intel Xeon).", "HSE06 bands of a free sheet with spin–orbit coupling in our DFT code, on 12×12 k-points (3 atoms): 348 s on 16 vCPUs (Intel Xeon).", "r²SCAN bands of a free sheet with spin–orbit coupling in our DFT code, on 24×24 k-points (3 atoms): 67 s on 16 vCPUs (AMD EPYC).", "single point in r²SCAN+rVV10, in our DFT code, 3 runs (9 to 21 atoms): 11 to 19 s each on 8 vCPUs (AMD EPYC)."]}